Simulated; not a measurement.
{"formula": "Na2CuMnF8", "space_group": "Cmmm", "property": "relaxed structure and formation energy", "method": {"name": "r²SCAN+U (U = 3 eV on Cu and 1.7 eV on Mn)", "program": "dft", "known_error": "On oxides, oxysalts and halides of mono- and divalent Cu in our tests, each left out of the fit of its elements' energies, it missed measured formation enthalpies by 0.02 eV per atom on average. Its competing phases and elements may have used any of our builds. Put on one zero, their energies agreed within 0.13 meV per atom in nine of ten, but about one magnetic run in fifty ended in another state."}, "notes": ["The hull is built from a list of measured and predicted phases of these elements, in the same method. Most of those were relaxed by a learned potential and then loosely by DFT, which in a few left the potential's cell as it was.", "The energies of the metals with a U, and of O₂, F₂ and Cl₂, each have a shift that is fitted to measured formation enthalpies.", "In our tests on fluorides of Cr and Co, the method favoured the metal's higher valence by about 0.2 eV per metal atom, which bears on the energy above the hull.", "A label such as F1 counts that element's sites, in the structure's order.", "The formation energy is relative to bcc Na, Cu's fitted energy, Mn's fitted energy and F₂'s fitted energy.", "Its gap is called direct or indirect in the zone of the magnetic cell, which is twice as large as the crystal's primitive cell and folds its bands.", "In our tests on five chlorides and bromides, the gap in r²SCAN with a U was up to 1.5 eV too narrow. We have tested no fluoride, whose gap may be several eV too narrow.", "r²SCAN+U can choose the wrong magnetic order, or give one to a crystal that really has none.", "Where Cu is beyond divalent, the gap and the moments can be false: r²SCAN with a U gave both to LaCuO₃, whose films are paramagnetic metals (Wang et al., arXiv:2504.07369, 2025)."], "caution": "Some of these results are doubtful; see the notes after them.", "structure": {"cell": {"a": 6.687, "b": 7.078, "c": 6.414}, "sites": [["Na", "4k", 0, 0, 0.247], ["Cu", "2b", 0.5, 0, 0], ["Mn", "2c", 0.5, 0, 0.5], ["F", "4g", 0.2287, 0, 0], ["F", "4h", 0.2312, 0, 0.5], ["F", "8n", 0, 0.3258, 0.2906]], "relaxed_in": "r²SCAN+U (U = 3 eV on Cu and 1.7 eV on Mn)", "before_relaxation": {"source": "a calculated one from the Alexandria database", "space_group": "P-1", "cell": {"a": 4.941, "b": 4.989, "c": 6.649, "alpha": 87.92, "beta": 87.44, "gamma": 85.62}, "sites": [["Na", "2i", 0.4853, 0.4817, 0.7526], ["Cu", "1a", 0, 0, 0], ["Mn", "1b", 0, 0, 0.5], ["F", "2i", 0.1555, 0.1371, 0.7282], ["F", "2i", 0.2183, 0.1773, 0.3184], ["F", "2i", 0.2526, 0.7112, 0.5033], ["F", "2i", 0.2645, 0.7194, 0.0008]]}}, "values": {"formation_energy_eV_per_atom": -2.574, "energy_above_hull_meV_per_atom": 35, "band_gap_eV": 3.06, "gap_is_direct": false, "least_direct_gap_eV": 3.08, "density_g_per_cm3": 3.46, "volume_Å3_per_atom": 12.65, "magnetic_order": "antiferromagnetic", "kind_of_order_is_decided_in_this_method": false, "net_moment_μB_per_formula_unit": 0.0, "dimensions_of_bonding": 3, "is_polar": false, "nearest_neighbours_Å": {"Mn–F": 1.8, "Cu–F": 1.81, "Na–F": 2.2}, "neighbours": {"Na": "6 F (2 at 2.20, 2 at 2.24 and 2 at 2.32 Å) [NaF₆ octahedron, angles 85 to 95°]", "Cu": "6 F (2 at 1.81 and 4 at 2.23 Å, the nearest two 180° apart)", "Mn": "6 F (2 at 1.80 and 4 at 1.82 Å) [MnF₆ octahedron, angles 85 to 95°]", "F1": "1 Cu at 1.81 Å and 2 Na at 2.20 Å", "F2": "1 Mn at 1.80 Å and 2 Na at 2.24 Å", "F3": "1 Mn at 1.82 Å, 1 Cu at 2.23 Å and 1 Na at 2.32 Å"}, "shortest_distances_of_other_pairs_Å": {"Na–Na": 3.17, "Cu–Mn": 3.21, "Na–Cu": 3.7, "Na–Mn": 3.72}, "lowest_mixture_of_other_formulas": [{"formula": "Na2MnF6", "space_group": "P4_2/mnm", "share_of_atoms": 0.75, "formation_energy_eV_per_atom": -2.852, "structure_is_from": "OQMD"}, {"formula": "CuF2", "space_group": "P2_1/c", "share_of_atoms": 0.25, "formation_energy_eV_per_atom": -1.878, "structure_is_from": "the Materials Project"}], "energy_above_that_mixture_meV_per_atom": 35}, "notes_on_the_results": {"notes": ["DFT reaches this structure both by itself and after a learned potential has taken the relaxation's first steps. No distortion of lower symmetry was looked for, except any that an order of spins or orbitals brings, so the crystal may be unstable against one.", "The crystal's relaxation began in space group P-1 with 12 atoms in the primitive cell, and ended within 0.03 Å of the higher symmetry of space group Cmmm.", "Through its 6 F, Na shares edges with 2 Na, and corners with 4 Cu and 4 Mn. Through its 6 F, Cu shares edges with 2 Mn, and corners with 8 Na. Through its 6 F, Mn shares edges with 2 Cu, and corners with 8 Na.", "No other structure of this formula was found to lie lower.", "The magnetic order is undecided, since the lowest states are too close to rank with confidence.", "The gap depends on the order: in r²SCAN+U and on the same k-points, another state, with a net moment of 2.0 μB per formula unit, has a gap that is 0.06 eV narrower.", "Occupations of the d shells' natural orbitals, out of 1 for each spin, with U = 3 eV on Cu and 1.7 eV on Mn: Cu, majority 1.00 × 2, 0.99 × 2, 0.98 and minority 1.00 × 2, 0.99 × 2, 0.21; Mn, majority 0.99 × 3, 0.40 × 2 and minority 0.29, 0.28, 0.14, 0.13, 0.12.", "The electrons with a U may settle in several states, and this is the lowest that a search found in this cell."]}, "run_times": {"relaxation_and_ground_state": ["The learned potential PET-OMat, first guess at the structure, which DFT may not use (12 atoms): 11 s on 4 vCPUs (AMD EPYC).", "r²SCAN+U single point, 12 runs: from 8 s (12 atoms, 36 k-points, light settings) to 29 s (24 atoms, 16 k-points, spin-polarised, light settings) on 4 vCPUs, summing to 4.5 min.", "r²SCAN+U single point, 6 runs (24 atoms, 24 k-points, spin-polarised, light settings): 7 to 18 s each on 16 vCPUs, summing to 62 s.", "r²SCAN+U search for the lowest filling of the orbitals, 3 runs (spin-polarised, light settings): from 24 s (24 atoms, 12 k-points) to 44 s (12 atoms, 18 k-points) on 4 vCPUs, summing to 1.9 min.", "r²SCAN+U relaxation, 8 runs (spin-polarised): from 9 s (12 atoms, 36 k-points, 6 steps) to 41 s (12 atoms, 64 k-points, 8 steps) on 16 vCPUs, summing to 2.8 min.", "r²SCAN+U single point with band energies, 2 runs (24 atoms, 128 k-points, spin-polarised): 25 s (bands at 51 k-points) and 57 s (bands at 139 k-points) on 16 vCPUs.", "Together these used 1.8 vCPU-hours."]}}